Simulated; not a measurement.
{"formula": "Ag4Zn", "space_group": "I4/mmm", "property": "Bader charges", "method": {"name": "r²SCAN, with Bader's analysis of the density", "program": "our DFT code", "known_error": "In our tests on over 100 crystals, our DFT code's and VASP's mean charges of an element differed by 0.01 e in the median, and by about 0.3 e at most, in perchlorates, where our DFT code's match a calculation with all the electrons."}, "notes": ["Sites are numbered by element in the order of the structure's list, and are given only where an element's atoms differ by 0.05 e or more.", "A Bader charge is not an oxidation state: in a salt it's usually smaller, and in an alloy it also counts how the atoms share the space.", "Our own script averages the atoms' charges, and gives any maximum of the density on a bond between two like atoms of a non-metal or metalloid to those atoms.", "Electrons between the atoms, as in an electride, count as an atom's unless the density has a maximum there."], "structure": {"cell": {"a": 2.887, "c": 19.915}, "sites": [["Ag", "4e", 0, 0, 0.1981], ["Ag", "4e", 0, 0, 0.407], ["Zn", "2a", 0, 0, 0]], "relaxed_in": "r²SCAN", "starting_structure": "a calculated one from the Alexandria database"}, "values": {"mean_charges_e": {"Ag": -0.07, "Zn": 0.28}, "charges_of_unlike_sites_e": {"Ag1": -0.01, "Ag2": -0.13}, "mean_basin_volumes_Å3": {"Ag": 17.4, "Zn": 13.4}}, "ground_state": {"method": "r²SCAN", "program": "our DFT code", "energy_above_hull_meV_per_atom": 8, "magnetic_order": "none"}, "run_times": {"this_property": ["Our DFT code, r²SCAN single point with Bader charges (5 atoms, 1,152 k-points): 20 s on 4 vCPUs (Intel Xeon)."]}}